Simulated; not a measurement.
{"formula": "RbClO3", "space_group": "R3m", "property": "the electronic and static permittivities, Born charges and optical vibrations at Γ", "method": {"name": "the dielectric response, starting from the crystal as relaxed in revPBE", "program": "our DFT code", "run_in": "revPBE", "as_run": ["Our DFT code calculated the response to a field and the vibrations at Γ by perturbation theory in revPBE, for the relaxed crystal."], "by_quantity": ["birefringence: revPBE, of the electrons alone, at long wavelengths; in size", "refractive index: revPBE, of the electrons alone, at long wavelengths"], "in_general": "Perturbation theory gives the electronic permittivity and, except in most magnets, the Born charges. Where it can't take the ground state's functional, another stands in. Harmonic vibrations give the ions' part. Against measurements, r²SCAN's electronic permittivity was typically 5% off (HSE06's 2%), at worst 31% high or 66% low, and the top frequency 3%. Across 120 crystals, r²SCAN's static permittivity was typically 4% off below 20, and 21% above. Our DFT code gives the electrons' response and force constants. A repeat uses VASP. Our own scripts take slopes where runs give only forces or Berry phases, impose symmetry and sum rules, find the modes, and apply Gonze and Lee's formulas."}, "notes": ["Our DFT code calculated the response to a field and the vibrations at Γ by perturbation theory in revPBE, for the relaxed crystal."], "structure": {"cell": {"a": 6.142, "c": 10.68}, "sites": [["Rb", "3a", 0, 0, 0], ["Cl", "3a", 0, 0, 0.5019], ["O", "9b", 0.1327, 0.8673, 0.4497]], "relaxed_in": "revPBE", "starting_structure": "a measured one from the Crystallography Open Database"}, "values": {"electronic_permittivity": 2.05, "static_permittivity": 6.4, "refractive_index": 1.433, "birefringence": 0.106, "lowest_optical_vibration_at_Γ_in_cm⁻¹": 41, "highest_vibration_at_Γ_without_the_longitudinal_shift_in_cm⁻¹": 901, "highest_vibration_at_Γ_with_the_longitudinal_shift_in_cm⁻¹": 962}, "notes_on_the_results": {"notes": ["Electronic permittivity ε∞, with the ions held: 2.15 in the plane of a and b and 1.85 along c, with a mean of 2.05. Well below the gap and above the vibrations, the mean gives a refractive index of 1.433, and the birefringence is 0.106, with the lower index for a field along c.", "Born charges in e, as means over directions: Rb +1.23, Cl +2.01 (principal values +0.70, +2.67 and +2.67), O −1.08 (principal values −1.99, −0.71 and −0.54). For a shift and a field along c they are +1.14, +0.70 and −0.61.", "Static permittivity, with the ions free and the cell held: 6.94 in the plane of a and b and 5.29 along c, with a mean of 6.39. Of the 4.34 that the ions add to the mean, 2.75 comes from the vibration at 65 cm⁻¹ (kinetic energy 49% Rb, 30% O and 21% Cl) and 1.13 from that at 62 cm⁻¹ (49% Rb, 29% O and 22% Cl). The polar vibrations' mean frequency, weighted by what each adds and taken over inverse squares, is 67 cm⁻¹.", "Optical vibrations at Γ, without the longitudinal shift, in cm⁻¹: 41, 62*, 65* (×2), 92* (×2), 443* (×2), 568*, 885*, 901* (×2). Those marked * are infrared-active. The lowest one's kinetic energy is 100% O, and the highest one's 60% O and 40% Cl. With the field that a long polar wave brings, the highest frequency in any direction is 962 cm⁻¹."]}, "run_times": {"this_calculation": ["Our DFT code, revPBE DFPT Γ-point phonons, permittivity and Born charges with their ground state (5 atoms, 80 k-points, 80-point k-mesh for the density and further k-points of its own for the field's response): 12 s on 4 vCPUs (AMD EPYC)."]}}